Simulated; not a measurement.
{"formula": "Cu2SiSe3", "space_group": "Cmc2_1", "property": "second-order optical susceptibility", "method": {"name": "r²SCAN perturbation theory to third order, for the electrons at low frequency with the ions held", "program": "The DFT code, with our own scripts for the figures over directions", "known_error": "In our tests on CdTe, ZnGeP₂, GaAs and ZnO, whose gaps in r²SCAN are under 1.5 eV, the largest entries were 1.2, 1.2, 1.35 and 3.2 times those measured with infrared light (ZnO's by Zu et al., arXiv:2304.14532), and a smaller entry was far rougher."}, "notes": ["The response has local fields but no excitons, and keeps r²SCAN's own gap, which is about 1.0 eV on its k-mesh, though a mesh can miss the band edges.", "d is half of χ⁽²⁾, in Voigt's notation with x, y and z along a, b and c. Symmetry, and Kleinman's at low frequency, gives the entries that aren't listed, and all change sign in the inverted crystal.", "A powder's d is Kurtz and Perry's root mean square over orientations, which ignores phase matching. The largest d is a size, without its sign.", "Copper's filled 3d levels lie too high in r²SCAN, which often makes the gap far too narrow, so the electrons' response may be several times too large.", "The remaining notes are on the crystal's structure and ground state.", "r²SCAN puts Cu's and Ag's filled d levels too high, so such a compound's gap is typically 0.6 to 1.1 eV too narrow, and can close."], "values": {"powder_d_pm_per_V": 33.3, "largest_d_with_pump_and_harmonic_polarised_alike_pm_per_V": 64.3, "light_polarised_for_that_d": "along c", "d_pm_per_V": {"d33": 64.3, "d31": -34.4, "d32": -23.1}, "refractive_indices_for_light_polarised": {"along a": 3.049, "along b": 3.025, "along c": 3.239}, "miller_ratio_pm_per_V": 0.052}, "structure": {"cell": {"a": 11.557, "b": 6.717, "c": 6.399}, "sites": [["Cu", "8b", 0.1627, 0.1639, 0], ["Si", "4a", 0, 0.3303, 0.4717], ["Se", "4a", 0, 0.3391, 0.8485], ["Se", "8b", 0.1639, 0.1739, 0.3731]], "relaxed_in": "r²SCAN", "starting_structure": "a calculated one from the Open Quantum Materials Database"}, "ground_state": {"method": "r²SCAN", "program": "dft", "energy_above_hull_meV_per_atom": 24, "magnetic_order": "none"}, "notes_on_the_results": {"notes": ["Miller's ratio is the powder's d over the cube of the mean linear susceptibility. The run bounds its own numerical error at 0.20 pm/V in an entry of d."]}, "run_times": {"this_property": ["r²SCAN DFPT Raman tensors and χ⁽²⁾ with their ground state (12 atoms, 4×4×4 k-mesh, 576-point k-mesh for the density and further k-points of its own for the field's response): 14 min on 16 vCPUs (AMD EPYC)."]}}